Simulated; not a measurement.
{"formula": "SrAu4Al4", "space_group": "I4/m", "property": "Mössbauer parameters", "of": {"nucleus": "197Au"}, "method": {"name": "r²SCAN", "program": "dft", "known_error": "Those of linear gold(I) were 11 to 38% too small, and those of square-planar gold(III) up to 1.9 mm/s off, most of all where the measured one is near zero."}, "notes": ["Spin–orbit coupling is left out, which can move the gradients at and beside Au. In our tests it moved some heavy elements' by next to nothing, and Bi's in Bi₂Se₃ by over half.", "The line was fitted to shifts from −1.47 to +2.45 mm/s, so one outside that range may be further off."], "values": {"sites": {"Au": {"isomer_shift_mm_per_s": null, "quadrupole_splitting_mm_per_s": 3.78, "Vzz_1e21_V_per_m2": 34.9, "asymmetry": 0.35, "Vzz_axis": "at right angles to c"}}}, "structure": {"cell": {"a": 8.818, "c": 4.788}, "sites": [["Sr", "2a", 0, 0, 0], ["Au", "8h", 0.1902, 0.3256, 0], ["Al", "8h", 0.1119, 0.6085, 0]], "relaxed_in": "r²SCAN", "starting_structure": "a calculated one from the Alexandria database"}, "ground_state": {"method": "r²SCAN", "program": "dft", "energy_above_hull_meV_per_atom": 17, "magnetic_order": "none"}, "notes_on_the_results": {"notes": ["The parameters are for atoms at rest. Velocities are for the γ ray of 77.3 keV. The splitting has the sign of eQVzz, for the ground level's tabulated quadrupole moment Q of +547 mb (Stone, IAEA, INDC(NDS)-0833, 2021).", "At Au the isomer shift comes out as +4.31 mm/s.", "By Löwdin's projections in the DFT code, Au's d orbitals hold 9.59 electrons, and dxy + dx²−y² − (dxz + dyz)/2 − dz² is −0.11, with z along the axis of Vzz. These counts move charge from anions to cations, so they compare only between sites with like neighbours, and to about 0.03 electron. A positive imbalance makes Vzz more positive, but uneven p orbitals, which aren't counted, often outweigh it.", "The isomer shift is against a source in Pt, from the density at the nucleus by a straight line that is fitted to the measured shifts of 12 sites. It misses those by nearly a fifth of their range, so the shift isn't given as a value."]}, "run_times": {"this_property": ["r²SCAN single point with electric field gradients (9 atoms, 2,592 k-points): 2.9 min on 4 vCPUs (Intel Xeon).", "r²SCAN single point with electric field gradients on a coarser k-mesh as a check (9 atoms, 1,215 k-points): 72 s on 4 vCPUs (Intel Xeon).", "r²SCAN single point (9 atoms, 648 k-points): 33 s on 4 vCPUs (AMD EPYC).", "Together these used 18 vCPU-minutes."]}}